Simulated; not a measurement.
{"material": "Dy on In₂AsP(001)", "family": "semiconductors under one contact", "design": {"semiconductor": "In2AsP", "face": "(001)", "contact": "Dy"}, "name": "Dy on In₂AsP(001)", "semiconductor": "In2AsP", "semiconductor_face": "(001)", "contact": "Dy", "contact_structure": "hcp", "contact_space_group": "P6_3/mmc", "spin": "none, so any magnetic order is left out", "terminating_element": null, "segregated_element": null, "method": "Periodic cells of alternating semiconductor and contact, each with two interfaces and its own orientation of the contact, which takes the strain. The learned potential PET-MAD chose each cell's endings and arrangement. Our DFT code then relaxed all but the semiconductor's middle in r²SCAN (PAW, 480 eV). A barrier joins r²SCAN's Fermi level to the bulk's HSE06 band edges through the electrostatic potential in that middle, with spin–orbit coupling in the valence edge. It and the interface energy are means of the cell's two interfaces. The interface energy is against the bulk semiconductor and the strained contact, whose strain energy is the learned potential's, at the chemical potentials given, which are in the middle of any range that is left free, and against the pure element for any added atoms. That with no reservoir has each cell at the potentials that favour it least, of those that the two crystals allow with the difference between the two mixed elements held as given. A relaxation has settled once its forces are under 0.12 eV/Å and the next step promises under 0.03 eV, or once they are under 0.35 eV/Å and two steps have gained under 0.03 eV.", "check_against_measurements": {"summary": "The calculated electron barriers were compared with 84 published values, for cleanly laid metals and a few silicides on 16 semiconductors, and their difference between two semiconductors under one contact was 0.42 eV off (root mean square), or 0.38 eV without two partly finished cases. Diamond, SiC, GaN and ZnO were then set aside, as their barriers had been 0.6 to 1.2 eV off in separate checks of changing the contact, and on the other eleven it was 0.30 eV off, against 0.58 eV for predicting none, with barriers that were 0.16 eV too low on average, and nearly 0.4 eV on ZnS, ZnTe and CdTe. The difference between two contacts on one III–V crystal was worse than predicting none, and so was that between two nitrides or other such compounds on Si or Ge. On Ge, counting a later comparison, six of the seven contacts that were calculated under 0.35 eV measure 0.49 to 0.60. The ordered alloys, InAs, GaSb, AlSb, AlP, BP, BAs, BeTe, CdSe, the polar faces of CdS, compound contacts on any of these but Si and Ge, hole barriers, interface energies and the effect of changing the face are unchecked.", "properties": {"electron barrier": {"bar": "missed, with an error in a change of 0.42 eV, against a bar of 0.40 and 1.50 for predicting no change, once two partly finished cases are counted", "least_change_taken_as_resolved": "0.45 eV"}}, "failed": {"a barrier's change between two contacts on one III–V crystal": "an error in a change of 0.22 eV, against a bar of 0.40 and 0.17 for predicting no change", "a barrier's change between two nitrides or other such compounds on Si or Ge": "an error in a change of 0.36 eV, against a bar of 0.40 and 0.26 for predicting no change"}}, "known_limit": "Where our DFT code holds a lanthanide's 4f shell in the core, it uses pslibrary's PAW files with an added f projector. That projector was set by agreement with VASP, so a repeat in VASP isn't wholly independent.", "notes": ["arsenic's chemical potential is against its layers as r²SCAN relaxed them, which lie much further apart than in grey arsenic", "the 4f electrons of Dy are held in the core, as for a trivalent atom", "every interface is clean and at 0 K; the search lets the outer 3 to 4 Å of each crystal mix, which for a reactive metal can take up most or all of the contact, as that may be only 11 Å thick", "the search is short and can miss the lowest arrangement, and the barriers have no image lowering or band bending", "the k-mesh is shifted to leave out the zone's centre, so states at a band's very edge aren't sampled; a negative barrier means that the Fermi level lies in the band, and its size is rough", "VASP supplied the band edges' small steps from the k-mesh to the true extrema, and the spin–orbit shift", "the learned potential was given Y in place of Dy", "the two mixed elements' chemical potentials differ as the energies of formation of InAs and InP do, or as nearly as the contact allows", "In₂AsP is an ordered crystal, which stands for the alloy with equal parts"], "caution": "Some of these results are doubtful; see the notes after them.", "electron_barrier_eV": -0.37, "hole_barrier_eV": 1.12, "hse06_band_gap_eV": 0.75, "interface_energy_J_per_m2": -3.53, "interface_energy_with_no_reservoir_J_per_m2": -3.2, "values_are": "means over the cells", "cells_without_a_result": 0, "barrier_standard_error_eV": 0.14, "barrier_standard_error_is": "from the 0.14 eV by which such a contact's cells usually scatter", "chemical_potentials_against_the_elements_eV": {"In": -0.37, "As": -0.39, "P": -0.37, "Dy": 0.0}, "cells": [{"contact_face": "(0001)", "contact_strains_percent": [-0.8, -4.5], "area_angstrom2": 54.1, "formula": "As17Dy29In26P15", "electron_barrier_eV": -0.37, "hole_barrier_eV": 1.12, "interface_energy_J_per_m2": -3.53, "rough_electron_barriers_at_the_semiconductors_upper_and_lower_faces_from_the_field_in_its_middle_eV": [-0.26, -0.48], "depth_of_the_deepest_atom_whose_bonding_differs_from_the_bulks_angstrom": 6.0, "k_mesh": [6, 4, 1], "largest_force_eV_per_angstrom": 0.083, "relaxation_settled": true, "thickest_mixed_layer_angstrom": 8.9, "contact_atoms": 29, "contact_atoms_over_3.6_angstrom_from_the_semiconductors": 4, "structure_from_the_learned_potential": {"lattice_angstrom": [[4.247, 4.248, 0.0], [-8.495, 4.248, 0.0], [2.965, -5.186, 45.421]], "species": ["Dy", "Dy", "Dy", "Dy", "Dy", "P", "In", "P", "P", "Dy", "Dy", "Dy", "In", "Dy", "Dy", "As", "As", "As", "In", "In", "In", "P", "P", "P", "In", "In", "In", "As", "As", "As", "In", "In", "In", "P", "P", "P", "In", "In", "In", "As", "As", "As", "In", "In", "In", "P", "P", "P", "In", "In", "In", "As", "As", "As", "In", "In", "In", "P", "P", "P", "Dy", "In", "In", "Dy", "As", "Dy", "As", "Dy", "As", "As", "Dy", "Dy", "As", "Dy", "Dy", "Dy", "In", "Dy", "Dy", "Dy", "Dy", "Dy", "Dy", "Dy", "Dy", "Dy", "Dy"], "cartesian_positions_angstrom": [[-4.828, 6.471, -17.797], [-0.559, 4.382, -18.515], [-1.806, 7.201, -16.756], [-2.927, 2.721, -16.551], [0.339, 1.52, -16.491], [-6.569, 8.495, -16.841], [-4.105, 6.454, -14.829], [-4.241, 2.341, -14.059], [-0.006, 2.186, -13.844], [1.961, 4.378, -13.964], [-1.915, 4.293, -13.665], [-6.311, 4.445, -13.607], [-4.426, 6.422, -11.885], [-4.287, 2.264, -11.325], [0.113, 2.164, -11.144], [-6.741, 3.902, -10.852], [2.042, 4.518, -10.865], [-2.056, 4.194, -10.735], [-2.207, 6.277, -8.932], [-6.158, 6.344, -9.133], [-2.122, 2.11, -8.844], [-4.247, 2.124, -7.501], [-4.247, 6.372, -7.501], [0.0, 2.124, -7.501], [-4.247, 4.248, -6.048], [0.0, 0.0, -6.048], [0.0, 4.248, -6.048], [-6.371, 4.248, -4.501], [2.124, 4.248, -4.501], [-2.124, 4.248, -4.501], [-2.124, 6.372, -2.952], [-6.371, 6.372, -2.952], [-2.124, 2.124, -2.952], [-4.247, 2.124, -1.5], [-4.247, 6.372, -1.5], [0.0, 2.124, -1.5], [-4.247, 4.248, -0.047], [0.0, 0.0, -0.047], [0.0, 4.248, -0.047], [-6.371, 4.248, 1.5], [2.124, 4.248, 1.5], [-2.124, 4.248, 1.5], [-2.124, 6.372, 3.048], [-6.371, 6.372, 3.048], [-2.124, 2.124, 3.048], [-4.247, 2.124, 4.501], [-4.247, 6.372, 4.501], [0.0, 2.124, 4.501], [-4.247, 4.248, 5.954], [0.0, 0.0, 5.954], [0.0, 4.248, 5.954], [-6.371, 4.248, 7.501], [2.124, 4.248, 7.501], [-2.124, 4.248, 7.501], [-2.199, 6.378, 9.024], [-6.495, 6.304, 9.08], [-2.272, 2.155, 9.046], [-4.228, 6.693, 10.58], [-0.218, 6.196, 10.651], [-0.97, 2.029, 11.291], [1.348, 3.988, 11.318], [-4.488, 4.358, 11.566], [-7.446, 4.631, 11.641], [-1.082, 6.23, 13.727], [-3.205, 4.13, 14.066], [-1.103, 1.995, 14.048], [1.026, 4.114, 14.081], [-5.355, 6.174, 14.126], [-7.47, 3.988, 14.328], [-1.192, 2.065, 16.9], [-3.256, 4.143, 16.985], [1.06, 4.085, 16.936], [-5.362, 6.203, 16.869], [-7.657, 4.211, 17.122], [-1.134, 2.01, 19.704], [-5.808, 6.242, 19.567], [-3.249, 4.498, 20.318], [-2.175, 2.923, 22.93], [1.348, 3.758, 22.14], [-4.82, 5.454, 22.924], [-0.623, 6.047, 19.845], [-3.397, 8.065, 21.097], [0.273, 4.197, 25.395], [0.286, 0.799, 24.227], [-1.466, 6.462, 23.56], [-3.007, 4.291, 25.976], [-5.389, 6.751, 25.871]]}, "structure_relaxed_in_r2scan": {"lattice_angstrom": [[4.247, 4.248, 0.0], [-8.495, 4.248, 0.0], [3.016, -5.293, 44.812]], "species": ["Dy", "Dy", "Dy", "Dy", "Dy", "P", "In", "P", "P", "Dy", "Dy", "Dy", "In", "Dy", "Dy", "As", "As", "As", "In", "In", "In", "P", "P", "P", "In", "In", "In", "As", "As", "As", "In", "In", "In", "P", "P", "P", "In", "In", "In", "As", "As", "As", "In", "In", "In", "P", "P", "P", "In", "In", "In", "As", "As", "As", "In", "In", "In", "P", "P", "P", "Dy", "In", "In", "Dy", "As", "Dy", "As", "Dy", "As", "As", "Dy", "Dy", "As", "Dy", "Dy", "Dy", "In", "Dy", "Dy", "Dy", "Dy", "Dy", "Dy", "Dy", "Dy", "Dy", "Dy"], "cartesian_positions_angstrom": [[-5.315, 6.711, -17.812], [-0.618, 4.468, -18.443], [-2.281, 7.425, -17.374], [-3.374, 2.965, -16.343], [0.028, 1.75, -16.287], [-6.832, 8.7, -16.578], [-4.038, 6.132, -15.058], [-4.005, 2.214, -13.736], [0.174, 2.085, -13.592], [2.114, 4.332, -13.789], [-1.758, 4.168, -13.602], [-6.21, 4.16, -13.742], [-3.833, 6.244, -12.128], [-4.22, 2.211, -11.112], [0.134, 2.111, -10.875], [-6.517, 4.053, -10.834], [2.121, 4.432, -10.777], [-2.032, 4.172, -10.712], [-2.183, 6.32, -8.898], [-5.328, 6.367, -9.795], [-2.114, 2.06, -8.719], [-4.247, 2.124, -7.501], [-4.247, 6.372, -7.501], [0.0, 2.124, -7.501], [-4.247, 4.248, -6.048], [0.0, 0.0, -6.048], [0.0, 4.248, -6.048], [-6.371, 4.248, -4.501], [2.124, 4.248, -4.501], [-2.124, 4.248, -4.501], [-2.124, 6.372, -2.952], [-6.371, 6.372, -2.952], [-2.124, 2.124, -2.952], [-4.247, 2.124, -1.5], [-4.247, 6.372, -1.5], [0.0, 2.124, -1.5], [-4.247, 4.248, -0.047], [0.0, 0.0, -0.047], [0.0, 4.248, -0.047], [-6.371, 4.248, 1.5], [2.124, 4.248, 1.5], [-2.124, 4.248, 1.5], [-2.124, 6.372, 3.048], [-6.371, 6.372, 3.048], [-2.124, 2.124, 3.048], [-4.247, 2.124, 4.501], [-4.247, 6.372, 4.501], [0.0, 2.124, 4.501], [-4.247, 4.248, 5.954], [0.0, 0.0, 5.954], [0.0, 4.248, 5.954], [-6.371, 4.248, 7.501], [2.124, 4.248, 7.501], [-2.124, 4.248, 7.501], [-2.25, 6.377, 9.067], [-6.594, 6.32, 9.071], [-2.275, 2.143, 9.094], [-4.307, 6.714, 10.604], [-0.236, 6.234, 10.666], [-1.061, 1.931, 11.379], [1.249, 3.955, 11.374], [-4.51, 4.367, 11.602], [-7.459, 4.653, 11.606], [-1.109, 6.219, 13.934], [-3.251, 4.088, 14.084], [-1.114, 1.965, 14.114], [0.976, 4.08, 14.152], [-5.39, 6.18, 14.184], [-7.53, 3.969, 14.323], [-1.242, 2.029, 16.976], [-3.237, 4.214, 17.022], [1.01, 4.044, 17.01], [-5.431, 6.238, 16.92], [-7.657, 4.195, 17.106], [-1.111, 2.114, 19.79], [-5.794, 5.808, 19.603], [-3.0, 4.592, 20.306], [-2.636, 2.689, 22.951], [1.364, 3.774, 21.867], [-5.184, 4.984, 22.728], [-0.65, 6.388, 19.765], [-3.689, 7.913, 20.961], [0.032, 4.266, 24.872], [0.119, 1.045, 23.847], [-2.007, 6.195, 23.124], [-3.095, 4.518, 25.754], [-5.403, 6.984, 25.17]]}}], "notes_on_the_results": {"notes": ["in cell 1 the two interfaces together are rich in the semiconductor's anions, as the search could choose among a face's endings and add atoms; a real contact with fewer to draw on could have another barrier", "at electron barriers under 0.10 eV the Fermi level is inside r²SCAN's own conduction band, whose electrons may hold the barrier up", "in its cell the two crystals have mixed, so the interface isn't abrupt: the barrier there is that of the mixed layer found, and not of the contact's own crystal and face, and the interface energy includes the heat of that reaction, as far as this thin cell and short search let it go", "the search could add or remove atoms at the chemical potentials given, as if from a reservoir, and the interface energy includes what that gained; had the two crystals been their only source, with pure elements left over or the alloy's proportions shifted, the same cells would give −3.20 J/m², or less if those elements reacted in turn", "along (001) this ordered alloy is a stack of pure planes, and the search tried only three of each face's four endings, so which parent compound's layer meets the contact, and a surplus of up to a plane, may come from that limit or from only a slight preference"]}, "run_times": ["structure search with the learned potential PET-MAD (87 atoms): 462 s on 16 vCPUs (AMD EPYC).", "r²SCAN relaxation in our DFT code (87 atoms): 190 s on 16 vCPUs (AMD EPYC).", "r²SCAN single point in our DFT code (87 atoms): 1,640 s on 16 vCPUs (AMD EPYC)."]}